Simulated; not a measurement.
{"formula": "FrVI3", "space_group": "P6_3/mmc", "property": "altermagnetism and spin splitting", "method": {"name": "r²SCAN+U+rVV10 (U = 1 eV on V)", "program": "dft", "known_error": "Its classing of a given order agreed with a second analysis for all 137 antiferromagnets in our tests, so it is as sure as the calculated order and structure."}, "notes": ["These values belong to the calculated collinear order, which may well not be the real one, and another order would have others.", "The values leave out spin–orbit coupling.", "The remaining notes are on the crystal's structure and ground state.", "Nearly all the compounds of Fr from which the hull is built are copies of like elements' compounds, so a missing competing phase is likelier than usual.", "In our tests on five chlorides and bromides, the gap in r²SCAN with a U was up to 1.5 eV too narrow.", "r²SCAN+U+rVV10 can choose the wrong magnetic order, or give one to a crystal that really has none."], "values": {"is_altermagnet": false, "largest_spin_moment_within_a_sphere_μB": 2.67, "best_other_order_less_best_altermagnet_meV_per_magnetic_atom": -0.9}, "structure": {"cell": {"a": 8.167, "c": 6.787}, "sites": [["Fr", "2c", "1/3", "2/3", 0.25], ["V", "2a", 0, 0, 0], ["I", "6h", 0.8369, 0.6738, 0.25]], "relaxed_in": "r²SCAN+U+rVV10 (U = 1 eV on V)", "starting_structure": "a guess, made by putting other elements into another crystal's structure, with its cell estimated from like compounds, by learned potentials and a fit to DFT's volumes"}, "ground_state": {"method": "r²SCAN+U+rVV10", "program": "dft", "energy_above_hull_meV_per_atom": 0, "magnetic_order": "antiferromagnetic"}, "notes_on_the_results": {"notes": ["In the calculated order, spins are opposed in all of the V–V pairs at 3.39 Å. The real crystal's pattern can be another.", "It isn't an altermagnet, since a translation takes one spin's atoms to the other's, which makes the two spins' bands the same at every k-point. Of the orders that were searched, the best altermagnet lies 0.9 meV per V higher. That compares the best order of each sort on the structure and k-points of the search's rougher runs, and so leaves out what each gains by relaxing. The two oppose about the same shares of the near pairs of spins, so a list of orders by those shares may show them as one."]}}